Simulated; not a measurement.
{"step": "MoO(NH3)Cl* → MoOCl* + NH3*", "face": "β-Mo₂N(001)", "about": "Part of a network of reactions for the thermal atomic layer deposition of Mo2N on itself. The slab was cut from the crystal at rev-vdW-DF2's lattice (a = 4.244, c = 7.987 Å), and is 10.3 Å thick, with its lowest 67% of atoms held and Mo and N outermost. In rev-vdW-DF2 it had the lowest surface energy of 12 endings with the film's own formula, of 8 low-index faces that aren't polar, each in its smallest cell. In rev-vdW-DF2's tests of this slab with Cl, CO and an adatom, a finer k-mesh than the energies' moved an energy of adsorption by up to 0.03 eV (1.3%), a wider cell (where the site was the same) by 0.01 eV (0.4%), and more held layers by 0.01 eV (0.6%), where the percentages are of those energies' mean size. In rev-vdW-DF2 3.5% of the bulk crystal's phonon modes are imaginary, down to 125i cm⁻¹, so it may distort, though this slab didn't. By that functional's static energies this ending would take up more N wherever the film is stable, so a lone fragment here binds to a face that would probably be partly covered. Vibrations are taken on a rigid slab, so by the reduced mass the stretch of a bond to one of its N, other than H's, can be a quarter or more too low. The film is taken to be this form of the crystal, though it may grow in another, or be amorphous.", "method": "Plane-wave PAW DFT in our DFT code. rev-vdW-DF2 made the structures and vibrations, from starts that learned potentials proposed, and r²SCAN+rVV10, optB88-vdW and RPBE are single points on those structures. optB88-vdW is close kin to rev-vdW-DF2, so their agreement shows little, and RPBE has no dispersion, so it binds large fragments too weakly. A star marks what is adsorbed. Each fragment is alone in its cell on a clean face, where a film that grows is crowded and rough. Energies are electronic, with no zero-point energy unless they say so. The slab is Mo72N36, with its lowest 72 atoms held, in a cell of 1.08 nm² by 27.5 Å, with a dipole correction. Its k-mesh is 2×2 shifted for structures and 3×3 shifted for energies, which are extrapolated from a Gaussian smearing of 0.2 eV. Each energy had a search for lower electronic states. rev-vdW-DF2's also tested for a magnet, and the other methods have spin only where it found one. Wavenumbers are with the slab held still, so by the reduced mass the stretch of a bond to one of its atoms is too low, by up to about half where that atom is much the lighter. Reactants and products are each at their lowest found, and apart, from runs that aren't among those timed here. Atoms count as bonded within 1.22 times the sum of their covalent radii plus 0.1 Å, and hollows of different stacking aren't told apart.", "search": "The learned potential PET-MAD began 18 scans and 40 guesses with the bonds half made, and refined the lowest, which it also tried at 24 other places. Another learned potential climbed from 32 copies of the lowest tops. DFT tried 2 of the lowest paths, and a lower one may exist. Moves between sites and conformers are taken to be faster than the step. One calculator jumped between all these structures, which is the likely cause of any warning on its trajectory's energy.", "known_errors": ["Against 15 barriers of small molecules on Ru, Rh, Ir and NiAl, derived from measurements (three are those of functionals that match molecular beams, one of them RPBE), the mean absolute error was 0.41 eV (46% of the mean size) in rev-vdW-DF2, 0.50 (55%) in r²SCAN+rVV10, 0.35 (39%) in optB88-vdW and 0.16 (18%) in RPBE. On average rev-vdW-DF2 put the 7 from the gas 0.56 eV (77%) too low, the 5 splittings on the surface 0.29 eV (31%) too low and the 3 recombinations 0.28 eV (22%) too high. In rev-vdW-DF2, 29 differences between them of over 0.2 eV (0.87 on average) were 58% off, and 86% had the right sign. So rev-vdW-DF2 missed our pass mark (0.2 eV and 25%, with differences under 50% off and 85% right in sign). RPBE met it. Trends between faces are barely tested. No measured case had a halogen, a precursor or a large ligand, or was on Mo or a silicide.", "In all 26 whole reactions that were checked against tabulated enthalpies (of metal halides, carbonyls and RuO₄), all four methods put the way from the gaseous precursor to the film too far uphill, by a mean 1.6 to 1.9 eV a molecule (47% to 57% of the mean size). Their spread doesn't show this error, and how it's shared among the steps is unknown.", "A random 162 steps were searched again on PET-MAD alone, about three times as hard and from another seed. In rev-vdW-DF2 its top was over 0.1 eV lower (about 14% of a typical barrier) in 24, and that much higher in 11. Only 10 of the lower ones were converged saddles that lead to the products, and those were at most 0.5 eV lower.", "As a test of the program alone, VASP made r²SCAN+rVV10 single points on the same structures for 1099 steps of smaller fragments without spin. Its barriers differed from our DFT code's by a mean 0.004 eV (0.6% of their mean size), and by at most 0.03."], "outcome": "The top is a saddle that was converged on DFT's forces, with a negative curvature along its mode. DFT relaxations from its two sides gave the structures before and after it. Those could stop at 0.05 eV/Å, so either may be a shelf and no true minimum.", "top_above_the_reactants_eV": {"rev-vdW-DF2": 0.6, "r²SCAN+rVV10": 0.62, "optB88-vdW": 0.58, "RPBE": 0.62, "range": "0.04 eV, 7% of their mean size (0.04 eV without RPBE)"}, "reaction_energy_eV": {"rev-vdW-DF2": -0.2, "r²SCAN+rVV10": -0.16, "optB88-vdW": -0.22, "RPBE": -0.09, "range": "0.13 eV, 78% of their mean size (0.06 eV without RPBE)", "signs": "agree"}, "rates": {"about": "By transition-state theory, at kT/h over the highest in free energy of the top and the two sides, with no tunnelling, diffusion or count of equivalent paths. Where two fragments meet, a constant is per site, and is to be multiplied by both coverages. The adsorbate's atoms vibrate harmonically on a rigid slab, with imaginary modes and those under 50 cm⁻¹ raised to that, which understates the entropy of what is loosely bound.", "°C": [200, 300, 400], "forward": {"rev-vdW-DF2_zero_point_change_to_the_top_eV": -0.05, "rev-vdW-DF2_prefactor_over_the_top_at_300_°C_per_s": "8.8e+12", "log10_rate_constant_per_s": {"rev-vdW-DF2": [7.1, 8.2, 8.9], "r²SCAN+rVV10": [6.9, 8.0, 8.8], "optB88-vdW": [7.3, 8.4, 9.1], "RPBE": [6.9, 8.0, 8.7], "range": [0.4, 0.4, 0.4], "range_without_RPBE": [0.4, 0.4, 0.3]}}, "backward": {"rev-vdW-DF2_zero_point_change_to_the_top_eV": -0.05, "rev-vdW-DF2_prefactor_over_the_top_at_300_°C_per_s": "6.9e+12", "log10_rate_constant_per_s": {"rev-vdW-DF2": [4.8, 6.2, 7.3], "r²SCAN+rVV10": [5.0, 6.4, 7.4], "optB88-vdW": [4.9, 6.3, 7.3], "RPBE": [5.8, 7.0, 7.9], "range": [1.0, 0.8, 0.6], "range_without_RPBE": [0.2, 0.2, 0.1]}}}, "in_rev-vdW-DF2": {"apart": {"MoO(NH3)Cl*": "Mo to 4 Mo; Cl to 1 Mo; O to 1 Mo", "MoOCl*": "Mo to 4 Mo; Cl to 1 Mo; O to 1 Mo", "NH3*": "N to 1 Mo"}, "along_the_path": {"before": {"eV_against_the_top_on_the_structures_mesh": -0.58, "parting_Mo1–N3_Å": 2.29, "bonded": "Mo to 4 Mo; Cl to 1 Mo; O to 1 Mo"}, "top": {"eV_against_the_top_on_the_structures_mesh": 0.0, "parting_Mo1–N3_Å": 2.67, "bonded": "Mo to 4 Mo; Cl to 1 Mo; O to 1 Mo"}, "after": {"eV_against_the_top_on_the_structures_mesh": -0.39, "parting_Mo1–N3_Å": 3.07, "bonded": "Mo to 4 Mo; Cl to 1 Mo; N to 1 Mo; O to 1 Mo"}}, "at_the_top": {"bonds_to_the_slab_Å": {"Mo1–Mo(s)": [2.62, 2.64, 2.73, 2.85], "Cl2–Mo(s)": [2.53], "O7–Mo(s)": [2.02]}, "own_bonds_Å": {"Mo1–Cl2": 2.42, "N3–H4": 1.02, "N3–H5": 1.02, "N3–H6": 1.03, "Mo1–O7": 1.82}, "bader_charge_e": -0.65, "bader_charges_e": {"Mo1": 0.89, "Cl2": -0.61, "N3": -1.07, "H4": 0.37, "H5": 0.37, "H6": 0.35, "O7": -0.96}, "work_function_eV": {"clean": 4.15, "with_it": 3.73}, "d_band_centre_of_the_bonded_atoms_when_clean_eV": -0.3, "largest_move_of_a_slab_atom_Å": 0.15, "wavenumbers_cm-1": "158i 48 98 117 120 136 159 179 193 265 301 393 416 445 716 1099 1579 1588 3247 3379 3449", "structure_Å": "Mo1 0.00 0.00 1.50; Cl2 1.67 1.59 2.25; N3 -1.64 1.78 2.62; H4 -1.03 2.33 3.23; H5 -2.23 1.17 3.21; H6 -2.28 2.45 2.16; O7 -1.28 -1.27 1.72; Mo(s) 1.57 1.57 -0.28; Mo(s) -1.46 -1.45 -0.29; Mo(s) 1.48 -1.35 -0.19; Mo(s) -1.35 1.48 -0.21"}}, "doubts": ["Some of these results are doubtful; see the notes after them."], "notes_on_the_results": {"doubts": ["NH3* had the program's warning on its electronic state: density in vacuum."]}, "run_times": ["a search for a fragment's poses with the learned potential PET-MAD (115 atoms): 1,159 s on 16 vCPUs (AMD EPYC).", "a search for a step's saddles with the learned potential PET-MAD (115 atoms): 1,802 s on 16 vCPUs (AMD EPYC).", "rev-vdW-DF2 search for a saddle and its ends in our DFT code, with the learned potential PET-MAD choosing the steps, 2 runs (115 atoms): 1,194 to 1,582 s each on 16 vCPUs (AMD EPYC, Intel Xeon).", "rev-vdW-DF2 relaxation of a slab in our DFT code (108 atoms): 56 s on 16 vCPUs (AMD EPYC).", "rev-vdW-DF2 single point on a slab in our DFT code, with a search for lower electronic states, 3 runs (108 to 115 atoms): 31 to 1,487 s each on 16 vCPUs (AMD EPYC, Intel Xeon).", "r²SCAN+rVV10 single point on a slab in our DFT code, with a search for lower electronic states, 2 runs (108 to 115 atoms): 227 to 345 s each on 16 vCPUs (AMD EPYC, Intel Xeon).", "optB88-vdW single point on a slab in our DFT code, with a search for lower electronic states, 2 runs (108 to 115 atoms): 95 to 110 s each on 16 vCPUs (AMD EPYC, Intel Xeon).", "RPBE single point on a slab in our DFT code, with a search for lower electronic states, 2 runs (108 to 115 atoms): 122 to 174 s each on 16 vCPUs (Intel Xeon).", "searches for saddles and their ends with a learned potential, and not DFT (115 atoms): 27 s on one shared H100.", "rev-vdW-DF2 force constants of an adsorbate by finite differences in our DFT code, 2 runs (115 atoms): 519 to 527 s each on 16 vCPUs (AMD EPYC, Intel Xeon)."]}